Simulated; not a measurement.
{"formula": "Sc2PuS4", "space_group": "Cmcm", "property": "Bader charges", "method": {"name": "r²SCAN, with Bader's analysis of the density", "program": "our DFT code", "known_error": "In our tests on over 100 crystals, our DFT code's and VASP's mean charges of an element differed by 0.01 e in the median, and by about 0.3 e at most, in perchlorates, where our DFT code's match a calculation with all the electrons."}, "notes": ["Sites are numbered by element in the order of the structure's list, and are given only where an element's atoms differ by 0.05 e or more.", "A Bader charge is not an oxidation state: in a salt it's usually smaller, and in an alloy it also counts how the atoms share the space.", "Our own script averages the atoms' charges, and gives any maximum of the density on a bond between two like atoms of a non-metal or metalloid to those atoms.", "Electrons between the atoms, as in an electride, count as an atom's unless the density has a maximum there.", "The values leave out spin–orbit coupling.", "The remaining notes are on the crystal's structure and ground state.", "A partly filled 5f shell has several states in r²SCAN, and a calculation can end in one that is up to 0.1 eV per atom above the lowest, with another gap and another ranking of the magnetic orders. In our tests, r²SCAN's volumes for metals with moments on plutonium ran from 6% too small to 10% too large.", "The ground state's moments on plutonium are the spins alone, without the orbital moments that spin–orbit coupling brings. The real moments on plutonium, and their order, may be quite different, and in many such metals they vanish.", "DFT can miss strong correlation in the 5f bands of plutonium, so the real states at the Fermi level may be quite different.", "r²SCAN can give a metal moments that are too large, or that the real one lacks, and can choose the wrong order."], "caution": "The crystal's structure or ground state is in some doubt; see the notes after the results.", "structure": {"cell": {"a": 3.748, "b": 12.258, "c": 12.649}, "sites": [["Sc", "8f", 0, 0.3681, 0.065], ["Pu", "4c", 0, 0.1167, 0.25], ["S", "4a", 0, 0, 0], ["S", "4c", 0, 0.4461, 0.25], ["S", "8f", 0, 0.2699, 0.6154]], "relaxed_in": "r²SCAN", "starting_structure": "a calculated one from the Alexandria database"}, "values": {"mean_charges_e": {"Sc": 1.82, "Pu": 1.68, "S": -1.33}, "charges_of_unlike_sites_e": {"S1": -1.39, "S2": -1.27, "S3": -1.33}, "mean_basin_volumes_Å3": {"Sc": 10.3, "Pu": 20.7, "S": 26.0}}, "ground_state": {"method": "r²SCAN", "program": "our DFT code", "energy_above_hull_meV_per_atom": 2, "magnetic_order": "antiferromagnetic"}, "notes_on_the_results": {"notes": ["The remaining notes are on the crystal's structure and ground state.", "In its magnetic order, a distortion shifts atoms by up to 0.03 Å, which is averaged out in the structure that is given."]}, "run_times": {"this_property": ["Our DFT code, r²SCAN single point with Bader charges (28 atoms, 160 k-points, spin-polarised): 5.4 min on 16 vCPUs (Intel Xeon)."]}}